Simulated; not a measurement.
{"formula": "ZrTi", "space_group": "Pmc2_1", "property": "Bader charges", "method": {"name": "r²SCAN, with Bader's analysis of the density", "program": "our DFT code", "known_error": "In our tests on over 100 crystals, our DFT code's and VASP's mean charges of an element differed by 0.01 e in the median, and by about 0.3 e at most, in perchlorates, where our DFT code's match a calculation with all the electrons."}, "notes": ["Sites are numbered by element in the order of the structure's list, and are given only where an element's atoms differ by 0.05 e or more.", "A Bader charge is not an oxidation state: in a salt it's usually smaller, and in an alloy it also counts how the atoms share the space.", "Our own script averages the atoms' charges, and gives any maximum of the density on a bond between two like atoms of a non-metal or metalloid to those atoms.", "Electrons between the atoms, as in an electride, count as an atom's unless the density has a maximum there."], "caution": "The crystal's structure or ground state is in some doubt; see the notes after the results.", "values": {"mean_charges_e": {"Zr": -0.08, "Ti": 0.08}, "charges_of_unlike_sites_e": {"Zr1": 0.01, "Zr2": -0.17, "Zr3": -0.07}, "mean_basin_volumes_Å3": {"Zr": 23.0, "Ti": 17.8}}, "structure": {"cell": {"a": 4.827, "b": 9.517, "c": 5.325}, "sites": [["Zr", "2a", 0, 0.0825, 0], ["Zr", "2a", 0, 0.4057, 0.0365], ["Zr", "2b", 0.5, 0.3978, 0.6583], ["Ti", "2a", 0, 0.238, 0.5026], ["Ti", "2b", 0.5, 0.083, 0.6571], ["Ti", "2b", 0.5, 0.2353, 0.1855]], "relaxed_in": "r²SCAN", "starting_structure": "a calculated one from the Open Quantum Materials Database"}, "ground_state": {"method": "r²SCAN", "program": "our DFT code", "energy_above_hull_meV_per_atom": 51, "magnetic_order": "none"}, "notes_on_the_results": {"notes": ["The remaining notes are on the crystal's structure and ground state.", "Another structure of this formula, one from OQMD in space group Amm2, lies 6 meV per atom below the crystal."]}, "run_times": {"this_property": ["Our DFT code, r²SCAN single point with Bader charges (12 atoms, 392 k-points): 38 s on 16 vCPUs (AMD EPYC)."]}}